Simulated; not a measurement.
{"formula": "Cs2AgBiBr6", "space_group": "Fm-3m", "property": "the optical frequencies, with the atoms that move in each", "method": {"name": "lattice dynamics at Γ, starting from the crystal as relaxed in r²SCAN", "program": "our DFT code", "run_in": "r²SCAN", "as_run": ["Our DFT code calculated the vibrations at Γ by perturbation theory in r²SCAN, for the relaxed crystal."], "in_general": "The harmonic frequencies at the zone centre of the primitive cell are calculated in the ground state's own method and magnetic order, for a metal or an insulator. They leave out the longitudinal shift, anharmonicity and the rest of the zone, so they can't show that a crystal is stable. Against 15 or more crystals' measurements, r²SCAN's and HSE06's highest frequency was typically 2 or 3% off, more if soft. Our DFT code gives the force constants, or VASP the forces on displaced atoms, from which our own scripts take them. The scripts impose the crystal's symmetry and the acoustic sum rule, and find the modes."}, "notes": ["Our DFT code calculated the vibrations at Γ by perturbation theory in r²SCAN, for the relaxed crystal."], "caution": "Some of these results are doubtful; see the notes after them.", "structure": {"cell": {"a": 11.344}, "sites": [["Cs", "8c", 0.25, 0.25, 0.25], ["Ag", "4a", 0, 0, 0], ["Bi", "4b", 0.5, 0.5, 0.5], ["Br", "24e", 0.2482, 0, 0]], "relaxed_in": "r²SCAN", "starting_structure": "a calculated one from the Materials Project"}, "values": {"lowest_optical_vibration_at_Γ_in_cm⁻¹": -12, "highest_vibration_at_Γ_without_the_longitudinal_shift_in_cm⁻¹": 174}, "notes_on_the_results": {"notes": ["Optical vibrations at Γ in cm⁻¹, each with the element that has the largest share of its kinetic energy: 12i (×3, 100% Br), 35 (×3, 100% Cs), 35 (×3, 73% Cs), 44 (×3, 100% Br), 54 (×3, 62% Br), 69 (×3, 100% Br), 95 (×3, 55% Ag), 132 (×2, 100% Br), 138 (×3, 69% Br), 174 (100% Br). In a polar crystal these are the transverse frequencies.", "The lowest frequency is too near zero to tell whether the crystal would distort, since for such a vibration a real one under 20 cm⁻¹ can't be told from an imaginary one.", "With an imaginary vibration, no element's frequency in step with its copies is given, nor the root mean square of all."], "on_the_method": {"caveats": ["The lowest frequency is too near zero to tell whether the crystal would distort, since for such a vibration a real one under 20 cm⁻¹ can't be told from an imaginary one."]}}, "run_times": {"this_calculation": ["Our DFT code, r²SCAN DFPT Γ-point phonons with their ground state (10 atoms, 4×4×4 k-mesh): 74 s on 16 vCPUs (Intel Xeon)."]}}